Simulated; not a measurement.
{"property": "core-level binding energies and their shifts (XPS)", "surface": "bare Mo(110)", "species": "Pt(MeCp)Me3 (trimethyl(methylcyclopentadienyl)platinum), adsorbed whole. Its Pt is bonded to 4 Mo of the surface; 6 of its C are each bonded to 1 Mo of the surface; 1 of its C is bonded to 3 Mo of the surface; 2 of its H are each bonded to 1 Mo of the surface. Within the adsorbate 4 Pt–C bonds opened.", "structure_from": "r²SCAN+rVV10 in our DFT code relaxed it, after a search with a learned potential. It's the lowest structure found in which the adsorbate stays whole, and its reactions, which may lead lower, weren't searched for. In that functional it lies at -5.05 eV from the clean slab and the free adsorbate.", "series": ["Core levels after adsorption of Pt(MeCp)Me3 on the close-packed faces of bare metals, changing the metal", "Core levels after adsorption of Pt(MeCp)Me3 on the metals, nitrides and oxides that meet in selective deposition, changing the surface"], "slab": "The slab was cut from the bulk crystal, with 4 atomic layers. The lowest 2 are held at the bulk's places. Here its cell has 64 Mo, Pt, 9 C and 16 H in all, on 1.12 nm², which makes 0.89 of the added species per nm².", "definition": "A binding energy is the energy that takes one electron out of that atom's core shell, with the other electrons relaxed and the nuclei held, as in the main line of an X-ray photoelectron spectrum (XPS). It counts from the Fermi level. For a shift from a gas, the clean face's work function is added. A shift is this line less the other, so that a positive one is a higher binding energy. Its initial-state part is the change in the depth of the shell's Kohn–Sham level without a hole, and its final-state part is the rest, which is negative where the hole is better screened. Satellites, multiplets and vibrations are left out.", "method": "Plane-wave PAW DFT in VASP 6.6.1, in r²SCAN, RPBE and PBEsol, all on that one structure, with a cutoff of 450 eV, real-space projectors, Gaussian smearing of 0.15 eV, a Γ-centred 3×3 mesh, and the Coulomb kernel cut off across the vacuum. The PAW files are Mo_sv, Pt, C and H. Each energy is the difference of two self-consistent total energies, with and without the hole (ΔSCF). The hole is spherical and has no spin, and the rest of the core is frozen. The runs have no spin. The electron goes to the Fermi level. Our own classical correction, for a charge and its mirror image with the calculated dipole, takes out the repulsion of the hole's periodic images. Charges are Bader's, from critic2, and count the hole's own. They're only a rough guide to a shift, since a hole makes its atom's basin swell, and the border between two atoms of one element moves easily. So a species' gain of Bader electrons overstates what the hole draws from the slab, most of all where its atom is bonded to the surface. A bond here is a distance within about 0.4 Å of the sum of two covalent radii.", "scale": "The calculation gives only differences, so each functional is made to match one measured line of each element, which no shift depends on: Pt 4f7/2 at 71.07 eV from the Fermi level in platinum (as given by NIST Technical Note 1289); C 1s at 290.84 eV in CH4 gas (as given by Wang and Chong, 2025); Mo 3d5/2 at 227.9 eV from the Fermi level in molybdenum (as given by the X-Ray Data Booklet).", "known_errors": "Our lab check was on faces of metals, clean and with atoms or small molecules. r²SCAN missed 19 measured shifts of the substrate's own top atoms by 0.07 eV on average, or 20% of their mean size (RPBE by 0.06 eV and PBEsol by 0.06 eV), and by 0.1 at most, and had the right sign in 15 of the 15 of 0.2 eV or more. It missed 34 binding energies by 0.20 eV on average, or 0.05% (RPBE by 0.26 eV and PBEsol by 0.27 eV), and by 0.7 at most. In a change of those from one species or surface to another it missed by 0.29 eV, or 23% of the changes' mean size. That met our own marks. It had no case like this one, with such a species on this sort of substrate, so these values' errors may be larger. A transition metal's own line in a compound is less sure: r²SCAN missed 6 measured shifts of Ti, Cr, Fe and Co between gases by 0.45 eV on average, or 18% (HSE06 by 0.30 eV). The scale of Pt is set in a metallic crystal, and carries over to other materials less well. On such scales r²SCAN's binding energies of gases were off from measurements by -0.1 to +0.1 eV for Sn, -1.2 to -0.3 eV for Ti, -1.1 to -0.3 eV for Cr, +0.3 to +0.4 eV for Fe and +0.2 to +0.9 eV for Co (at most 0.3%), and no other element was tested. A distance between such a line and another element's has that error too, and shifts between like compounds should be surer. On the molecules by which we chose the PAW files, r²SCAN's shifts differed on average from those of all-electron PySCF, whose whole core relaxes, by 0.03 eV for Pt (2%; 3 molecules; 0.05 eV in the final-state part alone), 0.05 eV for C (1%; 10 molecules; 0.03 eV in the final-state part alone) and 0.17 eV for Mo (3%; 4 molecules; 0.04 eV in the final-state part alone). In tests on Al, Cu or Ru, a line moved by 0.02 eV on average and 0.07 at most with the holes twice as far apart, at the same coverage (6 holes, in PBEsol); by 0.01 eV on average and 0.02 at most with a finer k-mesh (6 holes, in PBEsol); by 0.04 eV on average and 0.14 at most with a cutoff of 600 eV and exact projectors (6 holes, in r²SCAN). At the top of a tall species the holes' distance moved one by 0.11 eV. No thicker slab of a metal was tested. No shift of a surface species from a free molecule was checked against measurements, and such a one also has the error of the face's vacuum level. The lines are for this coverage, and include the field of the species in the other cells. In three PBEsol tests outside metals, a quarter of the coverage moved a line by 0.14 to 0.37 eV, or 14 to 27% of the species' change to the vacuum level. A line also depends on its structure: bonds 0.02 Å shorter moved one molecule's Hf 4f by 0.22 eV.", "doubts_on_the_structure": ["It counts as whole, but has 4 Pt–C bonds stretched by over 18%, and so has gone part of the way to a reaction."], "not_calculated": "The lines of 1 further sort of atom in or beside the species.", "substrate": {"about": "Its own lines are of a hole in a supercell of 64 atoms of the bulk crystal, at the slab's calculated lattice. The scales' crystals have lattices of their own, so even a pure metal's line can differ a little from the one that sets its scale.", "binding_energy_eV": {"Mo 3d5/2": {"r²SCAN": 227.9, "RPBE": 227.9, "PBEsol": 227.9}}, "clean_face's_work_function_eV": {"r²SCAN": 4.63, "RPBE": 4.45, "PBEsol": 4.74}, "work_function_with_the_species_in_r²SCAN_eV": 3.53}, "lines": [{"line": "Pt 4f7/2", "atom": "Pt1", "which_is": "Pt in Pt(MeCp)Me3, bonded to 4 C, and to 4 Mo of the surface", "atoms_like_it_with_itself": 1, "bond_lengths_ang": {"C": [2.1, 2.11, 2.13, 2.29], "surface Mo": [2.64, 2.75, 2.99, 2.99]}, "height_over_the_clean_face's_outermost_heavy_atom_ang": 2.2, "binding_energy_eV": {"r²SCAN": 72.9, "RPBE": 72.71, "PBEsol": 72.63}, "shifts": [{"from": "free Pt(MeCp)Me3's Pt bonded to 8 C", "eV": {"r²SCAN": -1.46, "RPBE": -1.57, "PBEsol": -1.34}, "initial-state_part_in_r²SCAN_eV": 1.22, "final-state_part_in_r²SCAN_eV": -2.68}], "in_r²SCAN": {"bader_charge_without_and_with_the_hole_e": [-0.02, 0.02], "species'_gain_of_bader_electrons_with_the_hole": 0.77, "correction_for_the_hole's_images_already_included_eV": 0.0}}, {"line": "C 1s", "atom": "C2", "which_is": "C in Pt(MeCp)Me3, bonded to H and 2 C, and to 3 Mo of the surface", "atoms_like_it_with_itself": 1, "bond_lengths_ang": {"H": [1.11], "C": [1.48, 1.52], "surface Mo": [2.41, 2.51, 2.53]}, "height_over_the_clean_face's_outermost_heavy_atom_ang": 1.9, "binding_energy_eV": {"r²SCAN": 284.47, "RPBE": 284.51, "PBEsol": 284.64}, "shifts": [{"from": "free Pt(MeCp)Me3's C bonded to H, 2 C and Pt (the one at 290.27 eV in r²SCAN, 1.41, 1.43 and 2.33 Å from its heavy neighbours)", "eV": {"r²SCAN": -1.17, "RPBE": -1.24, "PBEsol": -1.0}, "initial-state_part_in_r²SCAN_eV": 1.36, "final-state_part_in_r²SCAN_eV": -2.53}], "in_r²SCAN": {"bader_charge_without_and_with_the_hole_e": [-0.37, -1.18], "species'_gain_of_bader_electrons_with_the_hole": 0.81, "correction_for_the_hole's_images_already_included_eV": 0.0}}, {"line": "C 1s", "atom": "C3", "which_is": "C in Pt(MeCp)Me3, bonded to H and 2 C, and to Mo of the surface", "atoms_like_it_with_itself": 2, "bond_lengths_ang": {"H": [1.08], "C": [1.44, 1.48], "surface Mo": [2.17]}, "height_over_the_clean_face's_outermost_heavy_atom_ang": 2.2, "binding_energy_eV": {"r²SCAN": 283.89, "RPBE": 283.91, "PBEsol": 284.01}, "shifts": [{"from": "free Pt(MeCp)Me3's C bonded to H, 2 C and Pt (the mean of 2 such atoms, at 289.99 eV in r²SCAN)", "eV": {"r²SCAN": -1.46, "RPBE": -1.57, "PBEsol": -1.36}, "initial-state_part_in_r²SCAN_eV": 0.88, "final-state_part_in_r²SCAN_eV": -2.34}], "in_r²SCAN": {"bader_charge_without_and_with_the_hole_e": [-0.2, -1.25], "species'_gain_of_bader_electrons_with_the_hole": 0.85, "range_of_the_like_atoms'_initial-state_shifts_from_this_one_eV": [0.0, 0.05], "correction_for_the_hole's_images_already_included_eV": 0.0}}, {"line": "C 1s", "atom": "C4", "which_is": "C in Pt(MeCp)Me3, bonded to 3 C, and to Mo of the surface", "atoms_like_it_with_itself": 1, "bond_lengths_ang": {"C": [1.44, 1.45, 1.5], "surface Mo": [2.67]}, "height_over_the_clean_face's_outermost_heavy_atom_ang": 2.3, "binding_energy_eV": {"r²SCAN": 284.69, "RPBE": 284.67, "PBEsol": 284.82}, "shifts": [{"from": "free Pt(MeCp)Me3's C bonded to 3 C and Pt", "eV": {"r²SCAN": -1.21, "RPBE": -1.33, "PBEsol": -1.12}, "initial-state_part_in_r²SCAN_eV": 1.26, "final-state_part_in_r²SCAN_eV": -2.47}], "in_r²SCAN": {"bader_charge_without_and_with_the_hole_e": [-0.22, -1.21], "species'_gain_of_bader_electrons_with_the_hole": 0.87, "correction_for_the_hole's_images_already_included_eV": 0.0}}, {"line": "C 1s", "atom": "C5", "which_is": "C in Pt(MeCp)Me3, bonded to H, 2 C and Pt, and to Mo of the surface", "atoms_like_it_with_itself": 1, "bond_lengths_ang": {"H": [1.11], "C": [1.5, 1.52], "Pt": [2.29], "surface Mo": [2.3]}, "height_over_the_clean_face's_outermost_heavy_atom_ang": 2.3, "binding_energy_eV": {"r²SCAN": 284.31, "RPBE": 284.35, "PBEsol": 284.48}, "shifts": [{"from": "free Pt(MeCp)Me3's C bonded to H, 2 C and Pt (the one at 290.20 eV in r²SCAN, 1.41, 1.43 and 2.33 Å from its heavy neighbours)", "eV": {"r²SCAN": -1.25, "RPBE": -1.33, "PBEsol": -1.09}, "initial-state_part_in_r²SCAN_eV": 1.21, "final-state_part_in_r²SCAN_eV": -2.46}], "in_r²SCAN": {"bader_charge_without_and_with_the_hole_e": [-0.27, -1.1], "species'_gain_of_bader_electrons_with_the_hole": 0.84, "correction_for_the_hole's_images_already_included_eV": 0.0}}, {"line": "C 1s", "atom": "C6", "which_is": "C in Pt(MeCp)Me3, bonded to 3 H and Pt, and to Mo of the surface", "atoms_like_it_with_itself": 2, "bond_lengths_ang": {"H": [1.09, 1.1, 1.15], "Pt": [2.11], "surface Mo": [2.5]}, "height_over_the_clean_face's_outermost_heavy_atom_ang": 2.6, "binding_energy_eV": {"r²SCAN": 284.01, "RPBE": 284.04, "PBEsol": 284.09}, "shifts": [{"from": "free Pt(MeCp)Me3's C bonded to 3 H and Pt", "eV": {"r²SCAN": -0.65, "RPBE": -0.78, "PBEsol": -0.57}, "initial-state_part_in_r²SCAN_eV": 1.73, "final-state_part_in_r²SCAN_eV": -2.38}], "in_r²SCAN": {"bader_charge_without_and_with_the_hole_e": [-0.26, -1.12], "species'_gain_of_bader_electrons_with_the_hole": 0.65, "correction_for_the_hole's_images_already_included_eV": -0.01}}, {"line": "C 1s", "atom": "C7", "which_is": "C in Pt(MeCp)Me3, bonded to 3 H and Pt", "atoms_like_it_with_itself": 1, "bond_lengths_ang": {"H": [1.09, 1.09, 1.1], "Pt": [2.1]}, "height_over_the_clean_face's_outermost_heavy_atom_ang": 3.0, "binding_energy_eV": {"r²SCAN": 283.57, "RPBE": 283.6, "PBEsol": 283.62}, "shifts": [{"from": "free Pt(MeCp)Me3's C bonded to 3 H and Pt", "eV": {"r²SCAN": -1.04, "RPBE": -1.18, "PBEsol": -1.0}, "initial-state_part_in_r²SCAN_eV": 1.13, "final-state_part_in_r²SCAN_eV": -2.17}], "in_r²SCAN": {"bader_charge_without_and_with_the_hole_e": [-0.18, -1.1], "species'_gain_of_bader_electrons_with_the_hole": 0.63, "correction_for_the_hole's_images_already_included_eV": -0.02}}, {"line": "C 1s", "atom": "C8", "which_is": "C in Pt(MeCp)Me3, bonded to 3 H and C", "atoms_like_it_with_itself": 1, "bond_lengths_ang": {"H": [1.09, 1.1, 1.11], "C": [1.5]}, "height_over_the_clean_face's_outermost_heavy_atom_ang": 2.9, "binding_energy_eV": {"r²SCAN": 285.05, "RPBE": 285.0, "PBEsol": 284.95}, "shifts": [{"from": "free Pt(MeCp)Me3's C bonded to 3 H and C", "eV": {"r²SCAN": -1.13, "RPBE": -1.29, "PBEsol": -1.11}, "initial-state_part_in_r²SCAN_eV": 1.27, "final-state_part_in_r²SCAN_eV": -2.4}], "in_r²SCAN": {"bader_charge_without_and_with_the_hole_e": [0.01, -1.14], "species'_gain_of_bader_electrons_with_the_hole": 0.63, "correction_for_the_hole's_images_already_included_eV": -0.02}}, {"line": "Mo 3d5/2", "atom": "Mo9", "which_is": "surface Mo bonded to H and 10 Mo, and to C and Pt of the species", "atoms_like_it_with_itself": 2, "bond_lengths_ang": {"H": [2.03], "Mo": "2.72 to 3.20", "species C": [2.5], "species Pt": [2.99]}, "height_over_the_clean_face's_outermost_heavy_atom_ang": 0.1, "binding_energy_eV": {"r²SCAN": 227.88, "RPBE": 227.86, "PBEsol": 227.87}, "shifts": [{"from": "the substrate's own line", "eV": {"r²SCAN": -0.02, "RPBE": -0.04, "PBEsol": -0.03}, "initial-state_part_in_r²SCAN_eV": 0.1, "final-state_part_in_r²SCAN_eV": -0.12}], "in_r²SCAN": {"bader_charge_without_and_with_the_hole_e": [0.21, -0.23], "correction_for_the_hole's_images_already_included_eV": 0.0}}, {"line": "Mo 3d5/2", "atom": "Mo10", "which_is": "surface Mo bonded to 10 Mo, and to 2 C and Pt of the species", "atoms_like_it_with_itself": 1, "bond_lengths_ang": {"Mo": "2.69 to 3.32", "species C": [2.3, 2.53], "species Pt": [2.75]}, "height_over_the_clean_face's_outermost_heavy_atom_ang": 0.1, "binding_energy_eV": {"r²SCAN": 227.98, "RPBE": 227.95, "PBEsol": 227.96}, "shifts": [{"from": "the substrate's own line", "eV": {"r²SCAN": 0.08, "RPBE": 0.06, "PBEsol": 0.06}, "initial-state_part_in_r²SCAN_eV": 0.21, "final-state_part_in_r²SCAN_eV": -0.13}], "in_r²SCAN": {"bader_charge_without_and_with_the_hole_e": [0.36, -0.09], "correction_for_the_hole's_images_already_included_eV": 0.0}}, {"line": "Mo 3d5/2", "atom": "Mo11", "which_is": "surface Mo bonded to 10 Mo, and to 2 C of the species", "atoms_like_it_with_itself": 2, "bond_lengths_ang": {"Mo": "2.69 to 3.20", "species C": [2.3, 2.67]}, "height_over_the_clean_face's_outermost_heavy_atom_ang": 0.1, "binding_energy_eV": {"r²SCAN": 227.75, "RPBE": 227.73, "PBEsol": 227.73}, "shifts": [{"from": "the substrate's own line", "eV": {"r²SCAN": -0.15, "RPBE": -0.17, "PBEsol": -0.16}, "initial-state_part_in_r²SCAN_eV": -0.05, "final-state_part_in_r²SCAN_eV": -0.1}], "in_r²SCAN": {"bader_charge_without_and_with_the_hole_e": [0.2, -0.26], "range_of_the_like_atoms'_initial-state_shifts_from_this_one_eV": [0.0, 0.05], "correction_for_the_hole's_images_already_included_eV": 0.0}}, {"line": "Mo 3d5/2", "atom": "Mo12", "which_is": "surface Mo bonded to 10 Mo, and to C of the species", "atoms_like_it_with_itself": 1, "bond_lengths_ang": {"Mo": "2.64 to 3.16", "species C": [2.41]}, "height_over_the_clean_face's_outermost_heavy_atom_ang": 0.0, "binding_energy_eV": {"r²SCAN": 227.73, "RPBE": 227.72, "PBEsol": 227.72}, "shifts": [{"from": "the substrate's own line", "eV": {"r²SCAN": -0.17, "RPBE": -0.18, "PBEsol": -0.17}, "initial-state_part_in_r²SCAN_eV": -0.09, "final-state_part_in_r²SCAN_eV": -0.08}], "in_r²SCAN": {"bader_charge_without_and_with_the_hole_e": [0.13, -0.32], "correction_for_the_hole's_images_already_included_eV": 0.0}}], "agreement_of_the_functionals": {"shifts_whose_sign_they_agree_on": 10, "shifts_whose_sign_they_disagree_on": 0, "other_shifts_within_0.1_eV_of_zero_in_one_or_more": 2, "their_mean_span": "0.15 eV, or 18% of the shifts' mean size"}, "clean_face's_top_atoms'_binding_energies_in_r²SCAN_eV": ["Mo bonded to 10 Mo, 0.0 Å deep: 227.71", "Mo bonded to 14 Mo, 2.1 Å deep: 228.03"], "structure": {"about": "In Å, with z along the outward normal. The atoms with lines are numbered, and the rest of the species and the slab's nearest atoms follow.", "cell_ang": [[10.891, 0.0, 0.0], [-3.63, 10.268, 0.0], [0.0, 0.0, 21.0]], "atoms": ["Pt1 0.00 0.00 0.00", "C2 2.60 2.26 -0.27", "C3 2.85 3.69 0.05", "C4 1.56 4.33 0.15", "C5 1.17 1.97 0.15", "C6 -1.74 1.10 0.45", "C7 -1.01 -1.62 0.88", "C8 1.38 5.68 0.76", "Mo9 -1.72 1.36 -2.04", "Mo10 1.04 1.46 -2.09", "Mo11 0.10 3.99 -2.06", "Mo12 3.78 1.36 -2.16", "C 0.53 3.32 0.10", "H 3.72 4.04 0.58", "H 1.73 5.66 1.80", "H 0.34 6.00 0.75", "H 1.99 6.47 0.28", "H -0.42 3.50 0.61", "H 1.15 1.53 1.17", "H 3.38 1.55 0.07", "H -2.14 1.99 -0.16", "H -1.44 1.65 1.35", "H -2.60 0.48 0.70", "H -2.08 -1.67 0.65", "H -0.89 -1.43 1.95", "H -0.57 -2.60 0.65", "C 1.78 -1.09 0.44", "H 1.54 -2.08 0.84", "H 2.72 -1.24 -0.21", "H 2.24 -0.49 1.24", "Mo 1.89 -1.16 -2.02", "Mo 2.83 3.96 -2.10", "Mo 1.90 6.54 -2.16", "Mo 4.63 2.67 -4.30", "Mo -0.85 -1.26 -2.15", "Mo 2.79 0.11 -4.28", "Mo 6.44 1.36 -2.18", "Mo 4.60 -1.17 -2.19", "Mo 1.91 2.68 -4.33", "Mo -0.85 6.51 -2.20", "Mo -2.63 3.92 -2.18", "Mo 1.02 5.24 -4.30", "Mo 0.09 0.09 -4.27", "Mo -0.80 2.65 -4.28", "Mo -2.62 0.08 -4.29", "Mo 5.54 0.09 -4.31", "Mo -1.71 5.21 -4.29", "Mo 5.57 3.94 -2.17", "Mo 0.08 -3.77 -2.18", "Mo -3.52 2.64 -4.30", "Mo -3.55 -1.21 -2.19", "Mo -2.63 -3.78 -2.20"]}, "run_times": ["the ground state of a slab in VASP, in PBEsol and then RPBE and then r²SCAN (90 atoms): 3,091 s on 16 vCPUs (AMD EPYC).", "a core hole of a slab in VASP, in PBEsol and then RPBE and then r²SCAN, 12 runs (90 atoms): 2,047 to 3,050 s each on 16 vCPUs (AMD EPYC, Intel Xeon)."]}